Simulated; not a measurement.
{"formula": "Ba2Ca(BO3)2", "space_group": "R-3m", "property": "lattice thermal conductivity", "of": {"temperature_K": 300}, "method": {"name": "the phonons' Boltzmann equation with three-phonon, four-phonon and isotope scattering, and wave-like tunnelling between branches, on forces from r²SCAN", "program": "The DFT code, phono3py 4.13 and FourPhonon 1.3, with our own scripts for the force constants", "known_error": "In our test of r²SCAN near 300 K on 7 crystals with such strongly damped phonons, it was typically a factor of 1.4 from the measured value, and mostly too low."}, "notes": ["The crystal is taken as perfectly ordered, and any mixing of its elements on one kind of site, as in a solid solution, would usually lower the conductivity, and greatly if their masses differ widely.", "The conductivity is a mean over directions, for the perfect lattice as it is at 0 K, whether or not that survives to this temperature.", "The force constants were fitted to the forces in 92 randomly displaced supercells, with Born charges found by perturbation theory with r²SCAN.", "The strongest bonds set the cubic forces' share, which says little of a loosely held atom.", "The carriers' medians are weighted by the heat that each mode carries, and that of the free path needn't be the product of the other two. These medians follow whichever modes still carry the heat, so more scattering can raise them.", "Branches are counted from the lowest at each wavevector.", "The phonons' mesh has 729 wavevectors, and a listed mode's share of the heat is that of all its equivalent wavevectors together. The modes nearest Γ also stand for the longer waves that the mesh misses, so their shares, and those of the lowest frequencies, depend on the mesh. The four-phonon rates are sampled at random, so the lifetime and share of a mode that is scattered mostly that way can be far off.", "Tunnelling between branches is in the conductivity, and is left out of the shares of the heat and of the medians.", "Wavevectors q are in the reciprocal axes of the conventional cell.", "The remaining notes are on the crystal's structure and ground state.", "The gap in r²SCAN is typically 20 to 30% too narrow, by our tests."], "caution": "Some of these results are doubtful; see the notes after them.", "values": {"conductivity_W_per_m_K": 1.2, "conductivity_by_axis_W_per_m_K": {"a": 1.3, "b": 1.3, "c": 0.97}, "isotopically_pure_conductivity_W_per_m_K": 1.2, "conductivity_in_100_nm_grains_W_per_m_K": 1.2, "conductivity_by_axis_within_one_100_nm_grain_W_per_m_K": {"a": 1.3, "b": 1.3, "c": 0.91}, "frequency_below_which_heat_is_carried_in_100_nm_grains_cm-1": {"50%": 107, "90%": 282}, "percent_of_heat_by_the_lowest_three_branches_in_100_nm_grains": 35, "lattice_thermal_diffusivity_mm2_per_s": 0.58, "isochoric_heat_capacity_MJ_per_m3_K": 2.1, "heat_carriers": {"median_free_path_nm": 1.3, "median_speed_km_per_s": 2.1, "median_lifetime_ps": 0.56, "percent_of_heat_capacity_that_carries_half_the_heat": 8.9}, "frequency_below_which_heat_is_carried_cm-1": {"50%": 104, "90%": 279}, "percent_of_heat_by_frequency_cm-1": {"0 to 50": 23, "50 to 100": 25, "100 to 150": 12, "150 to 200": 13, "200 to 250": 13, "250 to 300": 5, "300 to 350": 4, "350 to 400": 3, "over 400": 2}, "percent_of_heat_by_branch": {"1": 11, "2": 13, "3": 12, "4": 5, "5": 7, "6": 8, "7 to 33": 43}, "modes_that_carry_the_most_heat": [{"branch": 3, "at": "q = (0, 0, 1/3)", "equivalent_wavevectors": 2, "frequency_cm-1": 27, "speed_km_per_s": 4.1, "lifetime_ps": 16, "percent_of_heat": 4.2}, {"branch": 1, "at": "q = (1/9, 0, 1/3)", "equivalent_wavevectors": 6, "frequency_cm-1": 8, "speed_km_per_s": 4.4, "lifetime_ps": 0.47, "percent_of_heat": 1.1}, {"branch": 3, "at": "q = (1/9, 0, 1/3)", "equivalent_wavevectors": 6, "frequency_cm-1": 53, "speed_km_per_s": 4.8, "lifetime_ps": 0.8, "percent_of_heat": 1.0}, {"branch": 3, "at": "q = (1/9, 0, 2/3)", "equivalent_wavevectors": 6, "frequency_cm-1": 64, "speed_km_per_s": 4.2, "lifetime_ps": 1.4, "percent_of_heat": 0.9}, {"branch": 2, "at": "q = (1/9, 1/9, 2/3)", "equivalent_wavevectors": 12, "frequency_cm-1": 46, "speed_km_per_s": 2.9, "lifetime_ps": 1.3, "percent_of_heat": 0.8}, {"branch": 3, "at": "q = (0, 0, 2/3)", "equivalent_wavevectors": 2, "frequency_cm-1": 51, "speed_km_per_s": 3.5, "lifetime_ps": 5.2, "percent_of_heat": 0.8}, {"branch": 6, "at": "q = (1/9, 1/9, 1/3)", "equivalent_wavevectors": 12, "frequency_cm-1": 94, "speed_km_per_s": 4.3, "lifetime_ps": 0.54, "percent_of_heat": 0.8}, {"branch": 2, "at": "q = (1/9, 1/9, 1/3)", "equivalent_wavevectors": 12, "frequency_cm-1": 37, "speed_km_per_s": 3.6, "lifetime_ps": 0.54, "percent_of_heat": 0.8}], "heat_capacity_weighted_anharmonic_linewidth_percent_of_frequency": 7.8, "cubic_forces_at_classical_thermal_displacements_percent_of_harmonic": 14, "four_phonon_percent_of_heat_carrying_phonons_scattering": 21, "tunnelling_percent_of_conductivity": 35}, "structure": {"cell": {"a": 5.496, "c": 17.451}, "sites": [["Ba", "6c", 0, 0, 0.2198], ["Ca", "3a", 0, 0, 0], ["B", "6c", 0, 0, 0.4175], ["O", "18h", 0.1454, 0.8546, 0.5832]], "relaxed_in": "r²SCAN", "starting_structure": "a calculated one from the Open Quantum Materials Database"}, "ground_state": {"method": "r²SCAN", "program": "dft", "energy_above_hull_meV_per_atom": 5, "magnetic_order": "none"}, "notes_on_the_results": {"notes": ["The conductivity would be 26% higher without four-phonon scattering, and 8% lower in the relaxation-time approximation.", "Our own correction for the longest sound waves, which phono3py's mesh samples poorly, gives 3% of the conductivity.", "The grains' walls are taken to scatter every phonon. The conductivity in grains includes 0.42 W/(m K) of tunnelling, which was calculated again with the walls' scattering added to the modes' widths. The values by axis within one grain include tunnelling.", "Tunnelling isn't calculated again for the mean values without four-phonon scattering and with one isotope of each element, but is held at 0.42 W/(m K).", "By the fitted force constants, the lowest optical mode at Γ is 40 cm⁻¹, with 62% of its kinetic energy on O and 32% on Ba; and the lowest mode of the waves that double the cell, at q = (1/2, 0, 1/2), is 44 cm⁻¹, moving the atoms mostly along c, with 77% of its kinetic energy on Ba and 17% on O. Under 40 cm⁻¹ the fit can be off by tens of cm⁻¹, and can hide a weak instability. A mode can be low because its atoms are heavy, so these shares needn't show which atom is held most loosely.", "At 300 K its phonons are strongly damped. Heat then also shifts their frequencies, which is left out, and can change the value by a third or more.", "A separate calculation of its harmonic spectrum, by frozen waves, found no imaginary mode at its own wavevectors.", "The remaining notes are on the crystal's structure and ground state.", "The crystal lies 5 meV per atom above another structure of this formula, a measured one (COD 1510656) in space group C2/m."]}, "run_times": {"this_property": ["Drawing of randomly displaced supercells: 2 s on 4 vCPUs (AMD EPYC).", "r²SCAN single point, 84 runs: from 9 s (33 atoms, 6 k-points) to 22 s (44 atoms, 2×2×2 k-mesh) on 4 vCPUs, summing to 20 min.", "r²SCAN single point, 12 runs (55 atoms): from 6 s (2×2×2 k-mesh) to 11 s (12 k-points) on 16 vCPUs (AMD EPYC), summing to 1.7 min.", "r²SCAN DFPT permittivity and Born charges with their ground state (11 atoms, 108 k-points, further k-points of its own for the field's response): 8 s on 16 vCPUs (AMD EPYC).", "phono3py and FourPhonon, phonon Boltzmann transport with three-phonon scattering and randomly sampled four-phonon processes, after a fit of force constants to given forces (11 atoms, 729 three-phonon q-points): 2.9 min on 16 vCPUs (AMD EPYC).", "Together these used 2.6 vCPU-hours."]}}